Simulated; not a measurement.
{"formula": "Cu2HgSiTe4", "space_group": "I-42m", "property": "doping limits", "method": {"name": "r²SCAN+rVV10 supercells of the charged native defects, at one k-point, corrected for their size, and set against HSE06's band edges, with the energies of some that come near setting a limit from a larger supercell of 128 atoms", "program": "VASP 6.6.1, with our DFT code for the band edges and the permittivity, and pydefect 0.10.1 for the correction", "known_error": "Where two crystals' limits differed by 0.75 eV or more, the one with the lower value had reached the higher measured carrier density in 26 of 26 p-type pairs, mostly against three oxides, and 36 of 47 n-type ones, and in wide gaps the limits can be too hopeful by 0.7 eV or more."}, "notes": ["A limit is the Fermi level at which the first of these native defects costs nothing, and says nothing of whether a dopant dissolves or is shallow.", "The remaining notes are on the crystal's structure and ground state.", "The ground state's two gaps alone don't show whether spin–orbit coupling has inverted the bands.", "r²SCAN+rVV10 puts Cu's and Ag's filled d levels too high, so such a compound's gap is typically 0.6 to 1.1 eV too narrow, and can close.", "With spin–orbit coupling a gap in r²SCAN+rVV10 is usually too narrow, unless the bands are inverted, so it needn't be nearer the real one than the gap without."], "values": {"host_band_gap_eV": 0.84, "p_type_limit_above_valence_band_eV": -0.08, "n_type_limit_below_conduction_band_eV": 0.39, "growth_for_these_limits": "the best for each doping"}, "structure": {"cell": {"a": 6.116, "c": 11.78}, "sites": [["Cu", "4d", 0, 0.5, 0.25], ["Hg", "2a", 0, 0, 0], ["Si", "2b", 0, 0, 0.5], ["Te", "8i", 0.2295, 0.2295, 0.3646]], "relaxed_in": "r²SCAN+rVV10", "starting_structure": "a calculated one from the Materials Project"}, "ground_state": {"method": "r²SCAN+rVV10", "program": "our DFT code", "energy_above_hull_meV_per_atom": 0, "magnetic_order": "none"}, "notes_on_the_results": {"notes": ["The limits are from vacancies of Cu, Hg, Si and Te; the vacancy of a whole SiTe₄ ion; interstitial Cu, Hg, Si and Te; the antisites Te on Cu, Te on Hg, Te on Si, Cu on Te, Hg on Te, Hg on Cu, Si on Cu, Si on Hg, Cu on Hg, Cu on Si and Si on Te. Net charges are in brackets, with any spin. With its electrons paired, each is taken at its usual charges, or, if it has none, at growing charges of both signs, up to one that is too great for it, and beyond 4 only as far as its ions' full charges lead. Unpaired electrons are tried where one of those states has a level for them. A listed state needn't be the defect's stable one anywhere in the gap, and at a high charge may include carriers that the host traps beside it. No molecular ion was calculated as an interstitial. The supercell has 48 atoms, and its images lie 11.3 Å apart. There, at one mean-value k-point, away from Γ, VASP relaxed 90 defect structures with PBEsol, and then, with r²SCAN+rVV10, each defect's best at each charge that it held. A relaxation stops, often at its first step in the second functional, once it is predicted to gain under 4 meV more in the first or 8 meV in the second, and that gain is counted. One that runs out of steps may have up to 50 meV left. The size correction (after Kumagai and Oba) uses a static permittivity of 13.5 to 16.0 by axis, from our DFT code's perturbation theory with r²SCAN. That functional gives this crystal a direct gap of only 0.36 eV, so the permittivity is a rough one, from a coarse k-mesh that avoids the points of high symmetry.", "Aligned by the mean electrostatic potential, HSE06's valence-band top lies 0.41 eV below r²SCAN+rVV10's, and its conduction-band bottom 0.14 eV above r²SCAN+rVV10's, whose gap is 0.30 eV with the supercell's settings. These values leave out spin–orbit coupling, which narrows the ground state's gap by 0.16 eV. The chemical potentials are bounded by the crystal's competing phases, calculated in our DFT code with r²SCAN+rVV10 at 0 K. Any lower form of its own formula is ignored.", "With r²SCAN+rVV10, VASP also relaxed the defects that come within 0.2 eV of setting a limit in a larger supercell, of 128 atoms whose images lie 17.0 Å apart, and corrected them likewise. That changed their energies by +0.01 eV for Hg on Cu (+), 0.00 eV for the Cu vacancy (−) and 0.00 eV for Cu on Hg (−). The results include those changes, while the structures and the other defects' energies are the first cell's. The first cell alone gave a p-type limit of −0.07 eV and an n-type limit of 0.39 eV. In our tests, doubling the cell once more moved such defects' pinning levels by 0.03 eV on average, either way, and by 0.16 at most.", "p-type limit: −0.08 eV, counted from the valence-band top into the gap, and so inside the band. Only with the Fermi level there would Hg on Cu (+) cost nothing. By HSE06's edges that is too near the edge to tell whether p-type doping is hindered. This is in the growth that favours p-type doping most, with chemical potentials, counted from the elements at 0 K, of −0.09 eV for Cu, −0.19 eV for Hg, −0.12 eV for Si and −0.13 eV for Te, in equilibrium with solid HgTe from the Materials Project, solid Cu₃SiTe₄ from Alexandria and solid Hg₂SiTe₄ (structure by analogy). The limit depends on how stable solid Cu₃SiTe₄ really is, for which only a predicted structure was used.", "In that growth, with the Fermi level at the valence-band top, the formation energies, in the order in which the donors would pin it, are 0.08 eV for Hg on Cu (+), 1.31 eV for Si on Cu (3+), 1.26 eV for interstitial Hg (2+), 0.66 eV for interstitial Cu (+), 1.45 eV for Te on Hg (2+), 2.34 eV for Te on Cu (3+), 1.60 eV for interstitial Si (2+), 1.63 eV for Si on Cu (2+, spin 1/2), 1.79 eV for Si on Hg (2+), 1.92 eV for Hg on Te (2+), 1.32 eV for Te on Hg (+, spin 1/2), 5.42 eV for the SiTe₄ vacancy (4+), 1.38 eV for Te on Si (+, spin 1/2), 1.60 eV for Si on Hg (+, spin 1/2), 1.70 eV for Hg on Te (+, spin 1/2), 1.70 eV for interstitial Hg (+, spin 1/2), 1.89 eV for Te on Cu (+), 2.07 eV for interstitial Si (+, spin 1/2) and 2.89 eV for Cu on Te (+). Where a defect costs more at a greater charge, by these energies it never takes that charge with the Fermi level in the gap. Hg on Cu (+) has 4 Te at 2.79 Å, where Cu had 4 Te at 2.56 Å.", "n-type limit: 0.39 eV, counted from the conduction-band bottom into the gap. With the Fermi level there, the Cu vacancy (−) costs nothing. This is in the growth that favours n-type doping most, with chemical potentials, counted from the elements at 0 K, of −0.08 eV for Cu, −0.18 eV for Hg, −0.11 eV for Si and −0.14 eV for Te, in equilibrium with solid Cu₄Si from our own calculations, solid HgTe from the Materials Project and solid Cu₃SiTe₄ from Alexandria. The limit depends on how stable solid Cu₄Si and solid Cu₃SiTe₄ really are, for which only a predicted structure was used.", "In that growth, with the Fermi level at the conduction-band bottom, the formation energies, in the order in which the acceptors would pin it, are −0.39 eV for the Cu vacancy (−), −0.31 eV for Cu on Hg (−), −0.21 eV for the Hg vacancy (2−), 0.02 eV for Cu on Si (2−, spin 1/2), 0.34 eV for Cu on Si (3−), 0.92 eV for the Si vacancy (3−, spin 1/2), 1.70 eV for the Si vacancy (4−), 1.20 eV for the Si vacancy (2−, spin 1), 1.22 eV for the Te vacancy (2−), 1.29 eV for Si on Te (2−), 2.66 eV for Cu on Te (3−), 1.93 eV for Hg on Te (2−), 2.34 eV for Cu on Te (2−, spin 1/2), 3.00 eV for interstitial Te (2−), 1.61 eV for the Te vacancy (−, spin 1/2), 1.65 eV for Si on Te (−, spin 1/2), 1.76 eV for Hg on Te (−, spin 1/2), 1.92 eV for Cu on Te (−), 2.09 eV for the Si vacancy (−, spin 1/2) and 2.95 eV for interstitial Te (−, spin 1/2). Where a defect costs more at a greater charge, by these energies it never takes that charge with the Fermi level in the gap. Around the Cu vacancy (−), its 4 nearest Te (at first 2.56 Å away) move about 0.15 Å inwards.", "The Te vacancy (2+), the Te vacancy (+), interstitial Si (4+), interstitial Si (3+), Te on Cu (2+), Te on Hg (4+), Te on Hg (3+), Te on Si (2+), Cu on Te (3+), Cu on Te (2+), Hg on Te (4+) and Hg on Te (3+) are left out, since each doesn't hold that charge here, and takes electrons from the valence band or from distant atoms. Hg on Te (4−) and Hg on Te (3−) are left out, since each doesn't hold that charge here, and gives electrons to the conduction band or to distant atoms. Whether a defect holds a charge was tested only in PBEsol or r²SCAN, so a state that is left out might be held with the Fermi level between r²SCAN's band edge and HSE06's. The p-type limit lies beyond r²SCAN's own band edge, so such a state could pin the Fermi level sooner. A hole or an electron in a wide orbital that is made of a band's own states is taken to move with that band's edge from r²SCAN to HSE06. The formation energies above include that change, which is 0.82 eV for Cu on Te (+), 0.82 eV for Hg on Te (2+), 0.41 eV for Hg on Te (+, spin 1/2), 0.82 eV for Si on Hg (2+), 0.41 eV for Si on Hg (+, spin 1/2), 0.41 eV for the Te vacancy (−, spin 1/2), 0.28 eV for the Si vacancy (4−), 0.41 eV for the Si vacancy (2−, spin 1), 1.23 eV for the Si vacancy (−, spin 1/2), 0.14 eV for Cu on Te (2−, spin 1/2) and 0.41 eV for Si on Te (−, spin 1/2)."]}, "run_times": {"this_property": ["Our DFT code, r²SCAN single point, 2 runs (8 atoms): 7 s (75 k-points) and 16 s (200 k-points) on 4 vCPUs (AMD EPYC).", "Our DFT code, r²SCAN single point with band energies, 4 runs (8 atoms, 5×5×5 k-mesh): from 11 s (bands at 3 k-points) to 19 s (bands at 70 k-points) on 4 vCPUs (AMD EPYC), summing to 55 s.", "Our DFT code, HSE06 single point with band energies (8 atoms, 75 k-points, bands at 2 k-points): 59 s on 16 vCPUs (AMD EPYC).", "Our DFT code, HSE06 single point (8 atoms, 75 k-points): 40 s on 16 vCPUs (AMD EPYC).", "Our DFT code, r²SCAN DFPT permittivity and Born charges with their ground state (8 atoms, 75 k-points): 3.9 min on 16 vCPUs (AMD EPYC).", "Our DFT code, r²SCAN DFPT Γ-point phonons with their ground state (8 atoms, 75 k-points): 12 min on 16 vCPUs (AMD EPYC).", "pydefect, finite-size charge corrections, 133 runs: 2 to 5 s each on 4 vCPUs, summing to 7.2 min.", "Its runs, timed or not, include those on the perfect crystal, and any on an element, but not those behind its hull of competing phases."]}}